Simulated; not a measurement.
{"series": "The Ti adatom on Ti5Si3 (Mn5Si3 type)", "what_changes": "the face", "about": "These values are gathered from the members' own records, and the series may have further members that aren't given here. A pair of members is compared in the methods that have both. The methods disagree on it if two put it in opposite orders, each by more than any stated margin, and it's otherwise too close to tell if one is within that margin. Signs are counted likewise. A percentage is null where the mean size is within the margin. Agreement between methods doesn't show that they're right.", "quantities": [{"quantity": "its migration barrier in the easiest direction, in eV", "methods_and_checks": ["Plane-wave DFT, on the structures of each member's meta-GGA, which began from a learned potential's search. PBEsol and RPBE are single points. A migration barrier is the highest saddle of the lowest route found on which the defect advances without end, over the lowest form that has the same atoms, which needn't lie on that route. The faces are bare and relaxed, and are ideal cuts unless a note says otherwise. A plane's energy here is the mean of an ideal cut's two sides, so a single face of another plane can be lower. This method missed its lab check. The main method differed from 11 measured barriers of a metal's own adatom, on faces of Al, Cu, Ir, Rh and W, by 22% on average (9 too high), and gave no value for 1 more. Our limit for passing is 20%. Vacancies, formation energies and compounds' faces are unchecked."], "members": [{"member": "(0001)"}, {"member": "(10-10)"}, {"member": "(10-11)"}]}, {"quantity": "its activation energy in the easiest direction, with its effective formation from the bulk at the exact composition, in eV", "methods_and_checks": ["Plane-wave DFT, on the structures of each member's meta-GGA, which began from a learned potential's search. PBEsol and RPBE are single points. A migration barrier is the highest saddle of the lowest route found on which the defect advances without end, over the lowest form that has the same atoms, which needn't lie on that route. The faces are bare and relaxed, and are ideal cuts unless a note says otherwise. A plane's energy here is the mean of an ideal cut's two sides, so a single face of another plane can be lower. This method missed its lab check. The main method differed from 11 measured barriers of a metal's own adatom, on faces of Al, Cu, Ir, Rh and W, by 22% on average (9 too high), and gave no value for 1 more. Our limit for passing is 20%. Vacancies, formation energies and compounds' faces are unchecked."], "members": [{"member": "(0001)"}, {"member": "(10-10)"}, {"member": "(10-11)"}]}]}